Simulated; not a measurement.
{"formula": "BaPtGeO6", "space_group": "P312", "property": "band gap and magnetic moments under pressure", "method": {"name": "r²SCAN, from cells of slightly less and more volume with the shape and atoms relaxed, at 0 K", "program": "dft", "known_error": "In our tests of r²SCAN on nine mostly stiff crystals without moments, the gap's dE/d ln V was on average 1.0 eV from the measured one and its dE/dP 7 meV per GPa, though a soft crystal's error per GPa can be many times that, and those tests say nothing of a magnet's slopes."}, "notes": ["The remaining notes are on the crystal's structure and ground state.", "The magnetic orders were compared without spin–orbit coupling, which is strong on Pt, and can change which is lowest.", "r²SCAN can choose the wrong magnetic order, or give one to a crystal that really has none."], "caution": "Some of these results are doubtful; see the notes after them.", "values": {"gap_slope_with_pressure_meV_per_GPa": 18.6, "gap_slope_with_log_volume_eV": -1.77, "least_direct_gap_slope_with_log_volume_eV": -1.77, "log_moment_slope_with_log_volume": 0.22, "hydrostatic_bulk_modulus_GPa": 95.2}, "structure": {"cell": {"a": 5.116, "c": 5.823}, "sites": [["Ba", "1a", 0, 0, 0], ["Pt", "1d", "1/3", "2/3", 0.5], ["Ge", "1f", "2/3", "1/3", 0.5], ["O", "6l", 0.3864, 0.0074, 0.6849]], "relaxed_in": "r²SCAN", "starting_structure": "a calculated one from the Alexandria database"}, "ground_state": {"method": "r²SCAN", "program": "dft", "energy_above_hull_meV_per_atom": 101, "band_gap_eV": 0.09, "band_gap_with_spin_orbit_eV": 0.0, "magnetic_order": "antiferromagnetic"}, "notes_on_the_results": {"notes": ["With 1% less and more volume (steps of 0.01 in ln V), and the shape and atoms relaxed, in the same magnetic order, the pressure changes by +0.97 and −0.93 GPa, which is a bulk modulus of 95.2 GPa. Each 1% of volume changes a by 0.20% and c by 0.61%.", "The r²SCAN gap changes by +18 meV when squeezed and by −18 meV when stretched, so dE/d ln V is −1.77 eV and dE/dP is 18.6 meV per GPa.", "The gap stays direct, so the least direct gap has nearly the same slope.", "The integral of the spin density's size, which is 0.23 μB per atom, changes by −0.23% when squeezed and by +0.22% when stretched, so d ln m/d ln V is 0.22.", "Spin–orbit coupling closes the gap in r²SCAN, so these values, which leave it out, may be far off.", "The remaining notes are on the crystal's structure and ground state.", "Without a U, the gap in r²SCAN of a compound with moments on an open d shell can be several times too narrow.", "By the formula's charges, its Pt has four 5d electrons, and in an octahedron spin–orbit coupling usually leaves such an ion with no moment (J = 0). So the real crystal may well have no moments on Pt, and no order of them. In our tests K₂OsBr₆ and Ba₂YIrO₆ kept their moments even with the coupling, though both are really non-magnetic (Warzanowski et al., doi:10.1103/PhysRevB.108.125120, 2023; and Hammerath et al., arXiv:1707.06027, 2017)."]}, "run_times": {"this_property": ["r²SCAN relaxation in a fixed cell, 5 runs (18 atoms, 256 k-points, spin-polarised): from 18 s to 29 s (both of those: 4 steps) on 16 vCPUs (AMD EPYC), summing to 2.0 min.", "r²SCAN single point with band energies, 3 runs (18 atoms, 256 k-points, bands at 88 k-points, spin-polarised): 25 to 37 s each on 16 vCPUs (AMD EPYC), summing to 96 s.", "Together these used 57 vCPU-minutes."]}}